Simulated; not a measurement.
{"material": "amorphous Al₀.₉Ga₀.₁O₁.₅ on Si", "family": "amorphous insulators on silicon, germanium and other cubic channels", "design": {"channel": "Si", "host": "Al", "guest": "Ga", "share": 0.1, "nitrogen": 0}, "what": "band alignment of amorphous Al₀.₉Ga₀.₁O₁.₅ and Si(001), as the mean of 10 stacks", "method": "A stack is periodic, with two abrupt interfaces on Si(001), and has no native oxide, interlayer or hydrogen. No fixed charge is added. The insulator has just enough extra anions to take the electrons of the faces' cut bonds. The insulator was melted and quenched between the faces by the learned potential PET-MAD, with every mass set to 25 u, under restraints that keep the channel whole, its back bonds free of anions, the anions apart and the film unpolarised. Then r²SCAN relaxed it for up to about eight steps at one k-point, with the channel's inner planes held, and lined up the two sides by the potentials at their atoms. The insulator's edges are medians over 6 cells of the glass alone, which PET-MAD quenched and r²SCAN relaxed. They are from PBE0 with 1/ε∞ of exact exchange, in one snapshot of PET-MAD's zero-point and 300 K vibrations. The channel's edges are HSE06's at r²SCAN's lattice, with the valence edge raised as spin–orbit coupling raises r²SCAN's. The code is our DFT code, but for the channel's lattice and spin–orbit shift and the glass's ε∞, which are VASP's. VASP is version 6.6.1, in our patched build r9 for the channel, and our patched build r10 for the permittivity. Stacks and cells of the glass are tested by their structures, with limits of our own, and those that fail are left out of the means. A stack fails if no chain of bonds leads through its insulator, if it holds a molecule of N₂, or if it partly crystallised. A cell of the glass fails for either of the last two reasons, and also counts as partly crystallised if neighbouring cations' bond-order vectors q₆ overlap by over 0.5 on average. One with a bond between two anions is also run in r²SCAN on 2×2×2 k-points, and fails unless it has a gap of at least 0.5 eV there. Any that fail several tests are counted under only one. The method's own check against measurements was made without these tests. PET-MAD gives forces in two ways, as the gradient of its energy and by a quicker direct prediction, which needn't agree with it. The glass alone was quenched with the gradient. The stacks, and the glasses in the method's own check against measurements, were quenched with the direct forces. On average, the middles of the stacks' films are 96% as dense as the glass. In 2 of the 10 stacks that count, a cation is bonded to only a few of the film's anions, all on one side, and so may be reduced. In 2 of the 10 stacks that count, the potential bends inside the channel as if that had lost electrons to the film. The optical permittivity is from r²SCAN in VASP.", "check_against_measurements": {"summary": "This method failed its check, against internal photoemission from one group on 12 channels and photoemission from seven groups on silicon. Between channels, a change in the insulator's conduction edge over the channel's valence edge was 0.68 eV off (root mean square), where 0.5 was allowed and predicting no change gives 0.70. A change of insulator was 0.69 eV off for electrons, against 0.64, and 0.87 for holes, against 0.92. Without silica, both were about twice as far off as predicting no change. Against internal photoemission, the conduction edges of insulators other than silica lay 0.5 eV too low on silicon, on average, and 0.5 eV too high on germanium. Barriers for holes were 0.7 eV too high on average, and Al₂O₃'s and HfO₂'s on silicon 0.9 to 2.3 eV too high. Nine of the alloy channels weren't compared, SiGe among them. The channel's gap, which the barrier for electrons subtracts, is unchecked, as are the density, the permittivity and the bonds.", "properties": {}}, "caveats": ["The potential feels no long-range field, and it sets where the ions near the interface end up, and so the interface's dipole. Melting eight pairs again in r²SCAN moved their mean barriers by up to 0.7 eV, and the standard errors leave that out.", "A stack has a gap if r²SCAN gives it over 0.3 eV at its one k-point. The others are averaged in, and the mean is unsound if they are the majority.", "By our own rule, a cell is partly crystallised if its cations' strongest Bragg peak is over half a perfect crystal's. Glassy ones have 0.15 to 0.4 of it, and some lie between.", "The hybrid's gaps of these glasses can miss those of real films by about 2 eV either way. Silica's is 9.9 eV against a measured 8.9 (Afanas'ev and Stesmans, 2000)."], "percent_of_stacks_with_a_gap": 80.0, "channel_gap_ev": 1.117, "values": {"electron_barrier_ev": null, "hole_barrier_ev": null, "insulator_gap_ev": 6.732, "density_g_cm3": 3.172, "optical_permittivity": 2.747}, "standard_errors_of_sampling": {"electron_barrier_ev": null, "hole_barrier_ev": null, "insulator_gap_ev": 0.1, "density_g_cm3": 0.042, "optical_permittivity": 0.021}, "standard_deviation_between_stacks_ev": null, "with_the_glass_edges_from": {"r2scan": {"electron_barrier_ev": null, "hole_barrier_ev": null}, "hse06": {"electron_barrier_ev": null, "hole_barrier_ev": null}, "dielectric_dependent_pbe0_at_rest": {"electron_barrier_ev": null, "hole_barrier_ev": null}}, "tests_of_the_structures": {"stacks": {"calculated": 10, "passed": 10}, "cells_of_the_glass": {"calculated": 6, "passed": 6}}, "definitions": "The barrier for holes is the channel's valence edge less the insulator's, and that for electrons is the insulator's conduction edge less the channel's. By our own rule, the glass's valence edge passes over one filled level for every 20 anions, which in oxides usually puts it 0.2 to 0.7 eV under the highest, and with nitrogen can put it further. Its conduction edge passes over up to as many empty levels that are spread over fewer than ten atoms.", "notes_on_the_results": {"why_null": "On silicon, melts by this potential put the conduction edges of Al₂O₃, AlN and ZrO₂ 0.9 to 1.7 eV below those from internal photoemission, so such melts' barriers are left null where the cations are mostly Al or mostly Zr. Values of standard_deviation_between_stacks_ev that aren't known to be sound are left out."}, "run_times": ["r²SCAN and HSE06 on the channel's crystal in our DFT code (8 atoms): 26 s on 16 vCPUs (Intel Xeon).", "melt and quench of the insulator on the channel with PET-MAD, 10 runs (239 atoms): 1,036 to 1,414 s each on 16 vCPUs (AMD EPYC).", "r²SCAN relaxation of the stack in our DFT code, 10 runs (239 atoms): 105 to 224 s each on 16 vCPUs (Intel Xeon).", "melt, quench and vibrations of the glass with PET-MAD, on its energy's gradient, 6 runs (125 atoms): 6,760 to 6,919 s each on 4 vCPUs (AMD EPYC).", "r²SCAN relaxation of the glass in our DFT code, 6 runs (125 atoms): 109 to 301 s each on 16 vCPUs (AMD EPYC).", "levels of the glass in our DFT code, once with HSE06 and twice with dielectric-dependent PBE0, 6 runs (125 atoms): 171 to 451 s each on 16 vCPUs (AMD EPYC, Intel Xeon)."]}